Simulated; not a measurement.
{"host": "amorphous Mo₃₆Si₁₈N₄₆", "what": "The cells of an amorphous conductor, as hosts for diffusing guests.", "lab_check": "Only four hosts' densities were compared with measured ones, and with no pass mark. The main method's was 3% under that of Ta–Si–N (from Pokela et al.'s atomic density, 1991), 7% over that of Ni–P (Ogi et al., 2002), 0.2% under that of CuZr (as quoted in arXiv:2508.11989), and 3% under that of Pd₄Si (as quoted by Rodríguez et al., 2022).", "method": "Plane-wave PAW r²SCAN, with a Gaussian smearing of 0.1 eV. The lattices and values are on a shifted 2×2×2 mesh, and the atoms were last relaxed at the one k-point (¼, ¼, ¼). PBEsol's and RPBE's densities only scale those cells to the same pressure. The states at the Fermi level are a mean over 0.5 eV, of both spins. Neighbours lie within 0.45 Å of the sum of the two covalent radii.", "cells": "3 periodic cells with no surface, chosen from four or five for a low energy and no strong Bragg peak, though so small a cell can be partly ordered or demixed. Learned potentials quenched them from the melt (NEP89, under 1 GPa, at about 90, 100 and 400 K/ps), with springs to keep hot anions from pairing. The learned PET-MAD-S 1.6 annealed each briefly and kept whichever of 400 or more local disturbances, swaps of unlike atoms among them, lowered it, and r²SCAN relaxed it to about zero stress. Such a glass can still settle further, and a deposited film can be more porous, less pure or crystalline.", "atoms_in_a_cell": {"Mo": 40, "N": 52, "Si": 20}, "in_r²SCAN_without_spin": {"density_g_cm3": 6.6, "one_cell's_rough_bulk_modulus_GPa": 210, "states_at_the_Fermi_level_per_eV_and_atom": 0.28, "mean_Bader_charges_e": {"Mo": 1.12, "N": -1.84, "Si": 2.54}}, "density_g_cm3": {"r²SCAN": 6.6, "PBEsol": 6.67, "RPBE": 6.41}, "neighbours_in_r²SCAN": {"Mo around Mo": {"count": 6.62, "mean_Å": 2.93}, "N around Mo": {"count": 3.88, "mean_Å": 2.16}, "Si around Mo": {"count": 1.39, "mean_Å": 2.8}, "Mo around N": {"count": 2.99, "mean_Å": 2.16}, "Si around N": {"count": 1.3, "mean_Å": 1.76}, "Mo around Si": {"count": 2.78, "mean_Å": 2.8}, "N around Si": {"count": 3.38, "mean_Å": 1.76}, "Si around Si": {"count": 0.17, "mean_Å": 2.61}}, "cells_in_r²SCAN_Å": [{"lattice": [[10.844, 0.292, -0.172], [0.294, 10.38, 0.045], [-0.171, 0.05, 11.475]], "atoms": "Mo 3.29 1.79 0.76; Mo 10.13 0.61 0.11; Mo 8.37 5.37 4.71; Mo 0.69 2.20 1.72; Mo 9.66 8.24 4.67; Mo 3.02 6.65 10.99; Mo 5.71 1.53 7.93; Mo 6.98 2.06 4.15; Mo 2.31 9.80 10.82; Mo 1.78 9.03 4.72; Mo 0.48 6.29 3.14; Mo 4.29 5.86 1.68; Mo 4.55 7.28 6.80; Mo 4.66 8.48 0.91; Mo 10.50 4.20 3.45; Mo 0.66 6.69 6.05; Mo 4.61 3.67 11.20; Mo 6.94 3.52 9.46; Mo 4.06 7.64 3.92; Mo 1.03 1.90 10.31; Mo 5.37 9.63 5.88; Mo 10.41 0.41 6.03; Mo 7.78 10.19 0.70; Mo 5.59 0.87 10.61; Mo 10.70 9.28 2.46; Mo 7.62 0.29 6.18; Mo 8.03 5.67 7.57; Mo 7.34 7.63 5.93; Mo 2.32 0.35 7.02; Mo 5.71 5.45 5.14; Mo 3.24 2.22 8.71; Mo 0.32 10.10 9.14; Mo 7.43 3.25 6.44; Mo 5.91 1.76 1.73; Mo 2.06 8.23 7.50; Mo 1.99 4.46 0.48; Mo 8.74 1.97 2.28; Mo 9.46 3.39 8.71; Mo 3.91 3.35 2.53; Mo 8.11 0.84 9.55; N 6.52 10.01 7.63; N 6.22 8.52 4.21; N 2.91 3.21 4.76; N 3.80 5.20 6.48; N 5.09 2.80 9.38; N 6.84 5.96 3.32; N 3.99 9.26 7.44; N 5.79 3.44 5.20; N 9.32 6.42 6.06; N 9.60 5.47 8.95; N 7.21 8.29 1.48; N 3.97 5.53 3.85; N 0.18 7.42 8.08; N 0.97 6.13 10.56; N 1.51 0.71 0.55; N 4.40 0.16 1.62; N 1.33 0.80 5.31; N 1.92 0.51 9.00; N 7.08 5.62 9.60; N 4.05 5.43 9.49; N 0.29 8.99 10.77; N 5.66 4.09 1.59; N 9.54 7.51 2.63; N 9.45 10.20 7.82; N 8.34 3.79 3.14; N 1.15 5.20 4.73; N 8.00 5.59 0.90; N 1.43 4.99 7.94; N 0.66 4.34 1.84; N 8.72 1.87 5.37; N 2.72 8.08 9.47; N 10.70 2.72 6.96; N 9.27 7.16 11.20; N 10.02 1.68 9.57; N 4.43 9.76 10.56; N 6.19 6.23 6.90; N 2.65 7.46 5.71; N 4.84 1.62 3.77; N 2.64 3.18 10.68; N 7.30 9.61 10.19; N 5.52 7.76 8.91; N 7.72 2.21 8.11; N 10.37 0.85 2.07; N 10.68 9.90 4.34; N 0.90 7.47 1.49; N 8.73 3.85 10.62; N 4.08 1.56 6.69; N 2.37 1.55 2.83; N 3.77 9.67 4.45; N 8.14 7.80 7.96; N 7.35 0.42 2.67; N 5.21 6.73 -0.01; Si 8.54 5.60 10.68; Si 1.08 3.24 8.04; Si 2.84 4.93 5.03; Si 7.23 4.72 2.11; Si 1.50 2.22 4.27; Si 9.81 3.23 5.59; Si 4.38 2.45 5.26; Si 0.32 5.90 8.97; Si 8.15 2.47 0.04; Si 6.28 7.55 2.75; Si 2.43 8.19 2.02; Si 3.70 0.43 3.16; Si 8.55 7.19 1.23; Si 6.96 8.75 8.76; Si 4.22 8.83 9.15; Si 0.05 7.38 11.37; Si 5.52 6.30 9.87; Si 7.54 9.72 4.09; Si 9.58 8.53 7.29; Si 3.24 4.70 8.07"}, {"lattice": [[10.797, 0.084, -0.011], [0.084, 11.072, -0.052], [-0.011, -0.054, 10.826]], "atoms": "Mo 2.41 3.15 4.86; Mo 3.46 0.86 6.34; Mo 4.29 0.55 3.05; Mo 0.80 0.96 9.21; Mo 1.54 6.24 2.56; Mo 3.82 10.80 0.68; Mo 9.40 10.15 3.07; Mo 1.91 7.58 5.10; Mo 5.65 6.29 1.28; Mo 5.02 7.58 9.40; Mo 1.80 2.82 0.85; Mo 6.02 5.37 4.64; Mo 0.53 1.08 6.71; Mo 3.68 1.15 9.12; Mo 10.32 8.31 4.65; Mo 5.91 10.52 9.71; Mo 7.01 8.37 0.36; Mo 7.55 1.20 4.04; Mo 4.93 6.87 6.58; Mo 5.29 8.96 2.13; Mo 4.75 4.26 7.25; Mo 8.78 2.36 6.25; Mo 1.36 10.42 4.49; Mo 2.09 3.43 8.76; Mo 10.22 1.61 4.39; Mo 4.18 9.53 4.73; Mo 6.97 10.91 1.82; Mo 5.94 0.47 7.38; Mo 9.10 10.66 5.91; Mo 3.82 4.31 3.06; Mo 9.66 3.57 9.24; Mo 5.69 4.46 9.75; Mo 0.87 9.66 7.03; Mo 3.68 9.72 7.98; Mo 3.31 7.78 0.66; Mo 1.21 9.44 9.58; Mo 3.58 4.94 10.77; Mo 0.89 3.93 3.16; Mo 0.54 8.65 2.23; Mo 4.12 6.95 3.60; N 8.30 8.37 3.66; N 5.84 4.56 2.53; N 2.56 9.25 6.10; N 1.22 4.09 6.65; N 3.79 3.31 1.14; N 9.20 4.36 7.23; N 2.36 5.39 4.38; N 7.11 3.29 4.97; N 0.04 2.18 2.20; N 8.16 2.98 2.70; N 10.06 10.61 9.58; N 9.76 1.82 8.06; N 1.16 4.74 1.17; N 4.18 2.45 3.98; N 5.05 2.22 6.69; N 4.78 5.95 8.47; N 0.57 7.79 8.39; N 10.85 10.66 1.39; N 8.42 7.06 7.69; N 10.38 7.01 2.90; N 6.07 1.57 2.58; N 4.83 10.40 6.43; N 7.39 0.76 9.07; N 1.96 5.52 9.44; N 6.80 8.78 9.16; N 3.57 6.05 1.76; N 6.09 10.12 3.75; N 9.99 3.88 4.66; N 2.23 1.67 7.79; N 10.66 6.51 5.99; N 8.01 5.70 3.90; N 7.36 9.33 6.26; N 4.95 9.11 0.14; N 5.70 7.63 4.82; N 1.77 1.29 5.15; N 1.17 7.36 0.65; N 9.90 8.97 6.56; N 2.56 10.83 9.73; N 4.08 3.42 9.11; N 7.46 0.91 6.02; N 6.35 2.86 0.21; N 2.48 1.11 1.83; N 3.02 8.14 9.29; N 6.46 5.43 6.69; N 8.93 3.78 0.40; N 8.50 9.61 1.14; N 0.52 2.88 10.09; N 7.67 4.96 9.37; N 7.96 6.56 1.18; N 8.57 1.20 0.66; N 10.05 5.65 9.98; N 2.70 6.71 6.86; Si 10.04 7.45 7.33; Si 8.61 5.46 -0.02; Si 7.89 5.45 7.70; Si 9.30 2.56 1.49; Si 2.08 6.94 8.45; Si 6.97 8.87 4.66; Si 8.38 4.09 4.02; Si 9.50 10.77 0.36; Si 6.55 3.13 1.98; Si 2.66 5.07 6.32; Si 8.95 0.24 8.36; Si 4.74 2.01 0.32; Si 0.75 5.80 10.69; Si 0.94 0.56 2.39; Si 7.78 2.09 10.19; Si 10.50 4.81 6.12; Si 7.06 8.18 7.50; Si 8.63 6.86 2.83; Si 2.84 9.23 2.72; Si 5.37 3.00 5.15"}, {"lattice": [[11.088, -0.223, -0.062], [-0.219, 10.593, -0.039], [-0.062, -0.038, 10.946]], "atoms": "Mo 5.47 4.25 8.11; Mo 5.61 8.23 6.32; Mo 9.26 -0.04 3.35; Mo 8.53 3.76 7.63; Mo 6.62 4.48 3.23; Mo 3.29 1.89 6.09; Mo 7.83 6.17 1.28; Mo 4.12 3.51 3.88; Mo 10.03 8.55 0.42; Mo 6.14 0.46 7.41; Mo 0.64 3.65 9.31; Mo 6.09 7.70 0.43; Mo 0.79 9.78 2.50; Mo 4.76 3.07 1.17; Mo 8.20 10.25 10.60; Mo 9.73 5.40 3.16; Mo 2.08 3.27 0.80; Mo 1.17 3.86 3.73; Mo 9.44 1.10 8.37; Mo 2.57 4.39 7.69; Mo 8.03 5.84 5.48; Mo 1.27 0.58 7.34; Mo 5.43 5.15 10.59; Mo 10.43 4.66 0.63; Mo 4.16 6.02 2.07; Mo 0.05 5.64 5.35; Mo 2.69 9.82 5.95; Mo 6.03 2.69 5.81; Mo 3.13 1.34 2.37; Mo 6.91 2.31 9.40; Mo 9.54 2.33 10.30; Mo 9.55 7.92 2.85; Mo 2.36 5.43 10.12; Mo 8.26 8.43 5.38; Mo -0.05 8.92 5.12; Mo 5.51 5.57 5.63; Mo 1.04 1.00 4.46; Mo -0.01 1.70 1.84; Mo 6.07 1.80 3.06; Mo 4.52 6.53 8.16; N 2.52 2.32 4.21; N 4.99 1.02 1.32; N 6.89 9.85 6.03; N 6.52 7.18 4.71; N 2.56 0.79 9.21; N 5.15 3.19 10.04; N 7.64 0.49 8.70; N 1.00 9.60 0.21; N 0.23 5.57 10.00; N 9.61 10.39 1.14; N -0.16 7.60 8.24; N 7.40 2.86 4.29; N 2.94 7.24 3.56; N 7.85 8.91 3.38; N 2.08 5.00 5.49; N 10.99 2.59 4.98; N 8.90 1.08 5.26; N 2.39 7.15 0.95; N 0.41 3.71 1.90; N 6.11 6.97 9.43; N 1.58 9.65 4.32; N 8.73 8.44 9.40; N 9.84 6.97 4.82; N 4.39 9.45 4.65; N 5.16 8.00 2.30; N 2.46 6.47 8.31; N 4.43 9.64 7.40; N 2.59 3.45 9.66; N 3.71 9.32 10.40; N 7.91 1.73 0.26; N 2.91 9.68 2.10; N 10.73 4.52 7.45; N 0.59 1.91 10.79; N 9.32 4.40 5.00; N 1.34 2.67 7.39; N 1.30 7.43 5.93; N 6.47 9.63 0.08; N 2.01 9.27 7.86; N 5.07 0.82 9.37; N 0.69 5.90 3.33; N 7.48 7.45 7.02; N 10.80 10.30 8.82; N 8.50 4.24 1.97; N 4.84 5.36 3.76; N 6.91 4.42 6.63; N 4.07 2.89 7.64; N 9.60 9.28 6.69; N 9.43 1.98 2.83; N 4.04 6.97 6.15; N 8.66 5.70 8.81; N 9.84 6.59 1.19; N 3.66 4.79 0.64; Si 5.19 -0.07 10.90; Si 6.73 7.57 3.00; Si 3.81 2.16 9.29; Si 2.66 6.61 5.20; Si 3.87 8.71 3.20; Si 3.39 9.96 8.79; Si 10.21 0.20 5.93; Si 7.68 7.21 8.70; Si 9.22 2.68 4.49; Si 1.44 7.67 7.63; Si 1.10 0.38 10.15; Si 2.56 8.85 0.57; Si 7.25 0.61 4.98; Si 4.73 0.60 4.63; Si 1.47 7.23 2.51; Si 10.39 5.81 8.58; Si 8.08 2.52 1.81; Si 10.01 8.83 8.31; Si 10.85 2.83 6.74; Si 8.14 4.56 10.12"}], "run_times": ["r²SCAN relaxations of a host's cell, and its pressures in PBEsol and RPBE, in the DFT code, 2 runs (112 atoms): 52 to 76 s each on one H200.", "r²SCAN relaxations of a host's cell, and its pressures in PBEsol and RPBE, in the DFT code, 2 runs (112 atoms): 62 s each on one H100.", "a search for open vacancies on the learned potential PET-MAD-S 1.6, 3 runs (112 atoms): 1,395 to 2,144 s each on 8 vCPUs (AMD EPYC, Intel Xeon).", "a search for paths on the learned potential PET-MAD-S 1.6, 3 runs (111 atoms): 2,099 to 3,338 s each on 4 vCPUs (AMD EPYC).", "r²SCAN relaxations and elastic bands in the DFT code, for a hop into a vacancy, 8 runs (111 atoms): 27 to 100 s each on one H200.", "r²SCAN relaxations and elastic bands in the DFT code, for a hop into a vacancy, 4 runs (111 atoms): 36 to 60 s each on one H100.", "searches for lower electronic states, and single points in r²SCAN, PBEsol and RPBE, in the DFT code (112 atoms): 44 s on one H100.", "searches for lower electronic states, and single points in r²SCAN, PBEsol and RPBE, in the DFT code, 2 runs (112 atoms): 45 s each on one H200.", "r²SCAN relaxations at two volumes in the DFT code (112 atoms): 14 s on one H200."]}